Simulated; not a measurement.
{"formula": "KNbF6", "space_group": "P4_2/mcm", "property": "Pockels effect", "method": {"name": "the symmetry of the structure as r²SCAN relaxed it, within 0.03 Å", "program": "dft", "known_error": "It is exact for that structure, but the relaxation can lose a weak distortion, and can't find one that the starting structure's symmetry forbids."}, "notes": ["The remaining notes are on the crystal's structure and ground state.", "The gap of a halide in r²SCAN is typically 25 to 35% too narrow, by our tests."], "values": {"largest_r_pm_per_V": 0.0, "largest_n3r_pm_per_V": 0.0, "largest_n3r_over_the_permittivity_along_the_field_pm_per_V": 0.0}, "structure": {"cell": {"a": 5.262, "c": 9.673}, "sites": [["K", "2b", 0, 0, 0.25], ["Nb", "2c", 0.5, 0.5, 0], ["F", "4i", 0.2429, 0.2429, 0], ["F", "8o", 0.3181, 0.3181, 0.362]], "relaxed_in": "r²SCAN", "starting_structure": "a calculated one from the Materials Project"}, "ground_state": {"method": "r²SCAN", "program": "dft", "energy_above_hull_meV_per_atom": 0, "magnetic_order": "none"}, "notes_on_the_results": {"notes": ["It is zero, since the crystal has an inversion centre.", "The remaining notes are on the crystal's structure and ground state.", "The crystal's relaxation began in space group P-4c2 with 16 atoms in the primitive cell, and ended within 0.03 Å of the higher symmetry of space group P4_2/mcm."]}}